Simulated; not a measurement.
{"formula": "CoTeSe", "space_group": "P3m1", "property": "relaxed structure and formation energy", "method": {"name": "r²SCAN+rVV10", "program": "dft", "known_error": "On layered crystals in our tests, it missed measured formation enthalpies by 0.08 eV per atom and volumes by 1.9% on average. Its competing phases and elements may have used any of our builds. Put on one zero, their energies agreed within 0.13 meV per atom in nine of ten, but about one magnetic run in fifty ended in another state."}, "notes": ["A learned potential took the relaxation's first steps, and DFT finished it. No distortion of lower symmetry was looked for, except any that an order of spins or orbitals brings, so the crystal may be unstable against one.", "The values with spin–orbit coupling rest on a further run, with no atom moved. All the others leave it out.", "The hull is built from a list of measured and predicted phases of these elements, in the same method. Most of those were relaxed by a learned potential and then loosely by DFT, which in a few left the potential's cell as it was.", "In our tests the cohesive energies of 22 transition metals missed by 0.4 eV per atom on average, and a compound carries its elements' errors in proportion.", "The states at the Fermi level are averaged over about 0.1 eV.", "Our list of phases has no other structure of this formula, so none was compared.", "The relaxed crystal is itself among the listed phases, one from the Materials Project."], "values": {"formation_energy_eV_per_atom": -0.224, "energy_above_hull_meV_per_atom": 54, "cohesive_energy_eV_per_atom": 3.62, "band_gap_eV": 0.0, "states_at_fermi_level_per_eV_per_atom": 0.48, "unenhanced_sommerfeld_coefficient_mJ_per_K2_per_mol_of_atoms": 1.12, "density_g_per_cm3": 7.33, "volume_Å3_per_atom": 20.06, "magnetic_order": "none", "formation_energy_with_spin_orbit_eV_per_atom": -0.224, "band_gap_with_spin_orbit_eV": 0.0, "states_at_fermi_level_with_spin_orbit_per_eV_per_atom": 0.48, "dimensions_of_bonding": 2, "is_polar": true, "nearest_neighbours_Å": {"Co–Se": 2.37, "Co–Te": 2.53}, "neighbours": {"Co": "3 Se at 2.37 Å and 3 Te at 2.53 Å [CoSe₃Te₃ octahedron, angles 85 to 99°]", "Te": "3 Co at 2.53 Å", "Se": "3 Co at 2.37 Å"}, "shortest_distances_of_other_pairs_Å": {"Co–Co": 3.6}, "lowest_mixture_of_other_formulas": [{"formula": "CoSe2", "space_group": "Pnnm", "share_of_atoms": 0.5, "formation_energy_eV_per_atom": -0.363, "structure_is_from": "the Materials Project"}, {"formula": "CoTe2", "space_group": "Pnnm", "share_of_atoms": 0.5, "formation_energy_eV_per_atom": -0.192, "structure_is_from": "the Materials Project"}], "energy_above_that_mixture_meV_per_atom": 54}, "structure": {"cell": {"a": 3.596, "c": 5.375}, "sites": [["Co", "1a", 0, 0, 0], ["Te", "1b", "1/3", "2/3", 0.2674], ["Se", "1c", "2/3", "1/3", 0.7865]], "relaxed_in": "r²SCAN+rVV10", "before_relaxation": {"source": "a calculated one from the Materials Project", "space_group": "P3m1", "cell": {"a": 3.609, "c": 5.489}, "sites": [["Co", "1a", 0, 0, 0], ["Te", "1b", "1/3", "2/3", 0.2623], ["Se", "1c", "2/3", "1/3", 0.7923]]}}, "notes_on_the_results": {"notes": ["Through its 3 Te and 3 Se, Co shares edges with 6 Co.", "The strongest bonds, judged by their lengths, form layers, and the shortest contact between those is Te–Se at 3.48 Å.", "The formation energy is relative to ferromagnetic fcc Co (lower in r²SCAN+rVV10 than its usual form), trigonal Te and trigonal Se.", "No lower state came from starting with parallel or opposed spins."]}, "run_times": {"relaxation_and_ground_state": ["The learned potential PET-OMat, first guess at the structure, which DFT may not use (3 atoms): 9 s on 4 vCPUs (Intel Xeon).", "r²SCAN+rVV10 single point, 9 runs: from 6 s (3 atoms, 700 k-points, light settings) to 14 s (6 atoms, 288 k-points, spin-polarised, light settings) on 4 vCPUs, summing to 93 s.", "r²SCAN+rVV10 single point, 4 runs (6 atoms, spin-polarised, light settings): from 8 s (350 k-points) to 10 s (288 k-points) on 16 vCPUs (AMD EPYC), summing to 36 s.", "r²SCAN+rVV10 relaxation (3 atoms, 700 k-points, 7 steps): 14 s on 4 vCPUs (Intel Xeon).", "r²SCAN+rVV10 relaxation (3 atoms, 4,500 k-points, 6 steps): 19 s on 16 vCPUs (AMD EPYC).", "r²SCAN+rVV10 single point with band energies (3 atoms, 972 k-points, bands at 348 k-points): 26 s on 4 vCPUs (Intel Xeon).", "r²SCAN+rVV10 single point with density of states (3 atoms, 2,673 k-points): 26 s on 4 vCPUs (AMD EPYC).", "r²SCAN+rVV10+SOC single point with density of states (3 atoms, 2,673 k-points): 24 s on 16 vCPUs (AMD EPYC).", "Together these used 32 vCPU-minutes."]}}